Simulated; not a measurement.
{"formula": "LiInSnSe4", "space_group": "I-4", "property": "effective masses", "method": {"name": "r²SCAN+rVV10 without spin–orbit coupling or phonons, as the bare bands' conductivity masses, averaged over each edge's carriers at 300 K", "program": "The DFT code and BoltzTraP2 26.3.1", "known_error": "In our tests against HSE06 with spin–orbit coupling, r²SCAN's mean masses were 8% off for the electrons of 12 semiconductors and 13% off for the holes of nine, which were mostly too light."}, "notes": ["A carrier's mass is the harmonic mean over directions.", "The distance to the next band is the least at one k-point, among the states within 0.1 eV of the edge.", "Spin–orbit coupling on its heavy atoms can change the masses markedly.", "The remaining notes are on the crystal's structure and ground state.", "The gap in r²SCAN+rVV10 is typically 20 to 30% too narrow, by our tests."], "values": {"electron_mass_mₑ": 0.27, "electron_masses_by_direction_mₑ": {"in the ab plane": 0.24, "along c": 0.34}, "electron_density_of_states_mass_mₑ": 0.26, "effective_density_of_conduction_states_at_300_K_per_cm3": 3.3e+18, "conduction_bottom_at": "Γ", "distance_to_the_next_conduction_band_eV": 1.24, "hole_mass_mₑ": 1.2, "hole_masses_by_direction_mₑ": {"in the ab plane": 1.2, "along c": 1.1}, "hole_density_of_states_mass_mₑ": 2.3, "effective_density_of_valence_states_at_300_K_per_cm3": 8.5e+19, "valence_top_at": "Γ", "distance_to_the_next_valence_band_eV": 0.03}, "structure": {"cell": {"a": 5.919, "c": 11.111}, "sites": [["Li", "2a", 0, 0, 0], ["In", "2b", 0, 0, 0.5], ["Sn", "2c", 0, 0.5, 0.25], ["Se", "8g", 0.2345, 0.2579, 0.8663]], "relaxed_in": "r²SCAN+rVV10", "starting_structure": "a calculated one, made by putting other elements into a structure from the Materials Project or the Crystallography Open Database and relaxing it with the learned potential PET-OMat"}, "ground_state": {"method": "r²SCAN+rVV10", "program": "dft", "energy_above_hull_meV_per_atom": 30, "magnetic_order": "none"}, "run_times": {"this_property": ["r²SCAN+rVV10 single point with band energies (7 atoms, 4×4×4 k-mesh, bands at 39 k-points): 10 s on 4 vCPUs (Intel Xeon).", "r²SCAN+rVV10 single point with band energies, 5 runs (7 atoms, 4×4×4 k-mesh): from 11 s (bands at 320 k-points) to 22 s (bands at 250 k-points) on 16 vCPUs (Intel Xeon), summing to 75 s.", "BoltzTraP2, band interpolation and Boltzmann transport (7 atoms, 4 bands, 793 irreducible k-points): 21 s on 4 vCPUs (Intel Xeon).", "Together these used 22 vCPU-minutes."]}}